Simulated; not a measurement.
{"formula": "Ag3AuF12", "space_group": "P-1", "property": "surface energy and work function", "of": {"face": "(0 1 0)", "terminations": ["half a plane of F, with 2 F at 0.85 Å and F at 1.61 Å beneath it as cut", "half a plane of F, with Ag2F2 at 1.09 Å beneath it as cut"]}, "method": {"name": "r²SCAN on a slab", "program": "dft", "known_error": "In our r²SCAN tests on four faces of Fe and Ni, work functions were 0.25 to 1.0 eV too low, and Fe's mean surface energy matched measurement; other magnets' are untested."}, "notes": ["The slab was started in the crystal's magnetic order, and no other was tried at the face.", "The surface stress is rough: in our test on one face of a metal, it went from 0.8 to 1.9 N/m with the mesh and the thickness.", "The moments are sizes, for each element's outermost atoms, however deep those lie. Each is within a sphere whose radius is about 0.4 of its atom's shortest bond, so a change in that bond at the face changes the value by that alone.", "The cut leaves half of one plane on each side, and a face that ends in a whole plane can have very different values.", "The cut breaks 8.5 Ag–F (1.93 to 2.34 Å) and 1.2 Au–F (1.92 Å) bonds per nm², for the two new faces together.", "The slab's two sides differ, so its energy and stress are their means, and any pair of numbers is in the order of the terminations.", "The slab is bare and stoichiometric. A learned potential (PET-OMat) chose its cut and starting positions, from which r²SCAN relaxed it, with its middle held. A reconstruction may have been missed, and no other thickness was tried.", "The values leave out spin–orbit coupling.", "The remaining notes are on the crystal's structure and ground state.", "Without a U, r²SCAN can turn an insulating oxide or halide with moments into a metal.", "r²SCAN can give a metal moments that are too large, or that the real one lacks, and can choose the wrong order."], "caution": "Some of these results are doubtful; see the notes after them.", "structure": {"cell": {"a": 5.248, "b": 5.722, "c": 7.834, "alpha": 79.6, "beta": 85.96, "gamma": 87.26}, "sites": [["Ag", "1a", 0, 0, 0], ["Ag", "1b", 0, 0, 0.5], ["Ag", "1e", 0.5, 0.5, 0], ["Au", "1h", 0.5, 0.5, 0.5], ["F", "2i", 0.1063, 0.0031, 0.746], ["F", "2i", 0.1812, 0.6596, 0.0733], ["F", "2i", 0.2272, 0.3475, 0.4152], ["F", "2i", 0.3428, 0.1962, 0.0611], ["F", "2i", 0.2936, 0.5211, 0.7079], ["F", "2i", 0.3629, 0.8093, 0.4026]], "relaxed_in": "r²SCAN", "starting_structure": "a guess, made by putting other elements into another crystal's structure, and relaxing or resizing it with learned potentials", "slab": {"atoms": 64, "thickness_A": 11.2, "surface_cell": {"a": 9.12, "b": 9.73, "gamma": 67.6}}}, "values": {"mean_surface_energy_J_per_m2": 0.55, "work_function_eV": [9.35, 7.53], "mean_tensile_surface_stress_averaged_over_directions_N_per_m": 0.2, "outer_atoms_move_out_from_slab_middle_A": [{"F": {"least": -0.18, "greatest": -0.02}}, {"F": 0.15}], "moment_within_spheres_of_topmost_atoms_μB": [{"Ag": 0.03}, {"Ag": {"least": 0.04, "greatest": 0.37}}], "their_moment_within_spheres_in_the_crystal_μB": [{"Ag": 0.0}, {"Ag": 0.36}]}, "ground_state": {"method": "r²SCAN", "program": "dft", "energy_above_hull_meV_per_atom": 0, "magnetic_order": "ferrimagnetic", "kind_of_order_is_decided_in_this_method": false}, "notes_on_the_results": {"notes": ["The work function lies outside the usual range, so it may be wrong.", "The slab has a gap of 0.16 eV, at whose middle the Fermi level is taken.", "Another cut of this face gives 0.46 J/m², as the mean of its two sides.", "Another cut of this face gives 0.61 J/m², as the mean of its two sides."]}, "run_times": {"this_property": ["The learned potential PET-OMat, first guess at the structure, which DFT may not use (16 atoms): 12 s on 4 vCPUs (AMD EPYC).", "The learned potential PET-OMat, screening and relaxations of candidate slabs, 4 runs: from 2.5 min (at most 96 atoms, 1 face) to 12 min (at most 96 atoms, 14 faces) on 16 vCPUs (AMD EPYC), summing to 22 min.", "r²SCAN relaxation in a fixed cell, 7 runs (spin-polarised, cell with vacuum): from 2.9 min (32 atoms, 35 k-points, 8 steps) to 15 min (64 atoms, 28 k-points, 9 steps) on 16 vCPUs (AMD EPYC), summing to 41 min.", "r²SCAN single point, 11 runs (spin-polarised): from 80 s (16 atoms, 882 k-points) to 6.4 min (64 atoms, 55 k-points, cell with vacuum) on 16 vCPUs, summing to 39 min.", "r²SCAN single point with band energies, 2 runs (spin-polarised, cell with vacuum): 3.7 min (32 atoms, 77 k-points, bands at 29 k-points) and 7.4 min (64 atoms, 36 k-points, bands at 14 k-points) on 16 vCPUs (AMD EPYC).", "Together these used 30 vCPU-hours.", "These runs were for 6 cuts of its faces together."]}}